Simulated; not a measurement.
{"formula": "LaSnSi", "space_group": "Cmcm", "property": "relaxed structure and formation energy", "method": {"name": "r²SCAN", "program": "dft", "known_error": "On alloys and other crystals with few anions or none in our tests, it missed measured formation enthalpies by 0.05 eV per atom and volumes by 1.5% on average. Its competing phases and elements may have used any of our builds. Put on one zero, their energies agreed within 0.13 meV per atom in nine of ten, but about one magnetic run in fifty ended in another state."}, "notes": ["The values with spin–orbit coupling rest on a further run, with no atom moved. All the others leave it out.", "The hull is built from a list of measured and predicted phases of these elements, in the same method. Most of those were relaxed by a learned potential and then loosely by DFT, which in a few left the potential's cell as it was.", "The states at the Fermi level are averaged over about 0.1 eV.", "The formation energy is relative to double hcp La, grey Sn and diamond Si.", "Our list of phases has no other structure of this formula, so none was compared.", "r²SCAN puts grey tin, the reference for Sn, about 0.1 eV per atom too far below white tin, the metal (against the real difference in Mehl et al., arXiv:2010.07168). So a metal's formation energy can be about 0.1 eV too high for each Sn atom, as our fit to measured intermetallics also finds, with a wide scatter. That changes its energy above the hull only where elemental Sn is a competing phase."], "structure": {"cell": {"a": 4.319, "b": 18.784, "c": 3.993}, "sites": [["La", "4c", 0, 0.0973, 0.25], ["Sn", "4c", 0, 0.7345, 0.25], ["Si", "4c", 0, 0.4641, 0.25]], "relaxed_in": "r²SCAN", "before_relaxation": {"source": "a calculated one from the Alexandria database", "space_group": "Cmcm", "cell": {"a": 4.361, "b": 18.503, "c": 3.988}, "sites": [["La", "4c", 0, 0.0957, 0.25], ["Sn", "4c", 0, 0.7335, 0.25], ["Si", "4c", 0, 0.4625, 0.25]]}}, "values": {"formation_energy_eV_per_atom": -0.649, "energy_above_hull_meV_per_atom": 67, "cohesive_energy_eV_per_atom": 4.6, "band_gap_eV": 0.0, "states_at_fermi_level_per_eV_per_atom": 0.42, "unenhanced_sommerfeld_coefficient_mJ_per_K2_per_mol_of_atoms": 1.0, "density_g_per_cm3": 5.86, "volume_Å3_per_atom": 27.0, "magnetic_order": "none", "formation_energy_with_spin_orbit_eV_per_atom": -0.651, "band_gap_with_spin_orbit_eV": 0.0, "states_at_fermi_level_with_spin_orbit_per_eV_per_atom": 0.43, "dimensions_of_bonding": 3, "is_polar": false, "nearest_neighbours_Å": {"Si–Si": 2.41, "Sn–Sn": 3.0, "La–Si": 3.16}, "neighbours": {"La": "6 Si (4 at 3.16 and 2 at 3.30 Å), 4 Sn (2 at 3.36 and 2 at 3.74 Å) and 2 La at 3.99 Å", "Sn": "4 Sn at 3.00 Å and 4 La (2 at 3.36 and 2 at 3.74 Å)", "Si": "2 Si at 2.41 Å (112° apart) and 6 La (4 at 3.16 and 2 at 3.30 Å)"}, "lowest_mixture_of_other_formulas": [{"formula": "LaSi2", "space_group": "I4_1/amd", "share_of_atoms": 0.5, "formation_energy_eV_per_atom": -0.705, "structure_is_from": "the Materials Project"}, {"formula": "La3Sn5", "space_group": "Fdd2", "share_of_atoms": 0.267, "formation_energy_eV_per_atom": -0.801, "structure_is_by_analogy": true}, {"formula": "La2Sn5", "space_group": "Cmmm", "share_of_atoms": 0.233, "formation_energy_eV_per_atom": -0.641, "structure_is_from": "the Materials Project"}], "energy_above_that_mixture_meV_per_atom": 67}, "notes_on_the_results": {"notes": ["DFT reaches this structure both by itself and after a learned potential has taken the relaxation's first steps. No distortion of lower symmetry was looked for, except any that an order of spins or orbitals brings, so the crystal may be unstable against one.", "No lower state came from starting with parallel or opposed spins."]}, "run_times": {"relaxation_and_ground_state": ["The learned potential PET-MAD, first guess at the structure, which DFT may not use (6 atoms): 11 s on 4 vCPUs (Intel Xeon).", "r²SCAN single point, 13 runs: from 9 s (6 atoms, 60 k-points, spin-polarised) to 32 s (12 atoms, 96 k-points, spin-polarised, light settings) on 4 vCPUs (Intel Xeon), summing to 3.5 min.", "r²SCAN single point, 3 runs (12 atoms, spin-polarised, light settings): from 7 s (135 k-points) to 21 s (144 k-points) on 16 vCPUs (Intel Xeon), summing to 37 s.", "r²SCAN relaxation, 2 runs (6 atoms, 5 steps): 9 s (270 k-points) and 18 s (576 k-points) on 16 vCPUs (Intel Xeon).", "r²SCAN relaxation (6 atoms, 100 k-points, 4 steps): 13 s on 4 vCPUs (Intel Xeon).", "r²SCAN single point with band energies (6 atoms, 270 k-points, bands at 239 k-points): 10 s on 16 vCPUs (Intel Xeon).", "r²SCAN single point with density of states (6 atoms, 140 k-points, 1,120-point k-mesh for the density of states): 13 s on 4 vCPUs (Intel Xeon).", "r²SCAN+SOC single point with density of states (6 atoms, 140 k-points, 1,120-point k-mesh for the density of states): 27 s on 16 vCPUs (Intel Xeon).", "Together these used 43 vCPU-minutes."]}}